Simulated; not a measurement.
{"formula": "WB", "space_group": "I4_1/amd", "property": "relaxed structure and ground state", "method": {"name": "HSEsol", "program": "dft", "in_general": "The crystal is relaxed with density functional theory in a plane-wave PAW code, using HSEsol, a hybrid of PBEsol with a quarter of exact exchange at short range, with spin. DFT starts from a learned potential's guess (PET-MAD or PET-OMat) where that lies near the starting structure, and from the starting structure too where the guess goes far. A few collinear magnetic orders are tried wherever a moment survives, and the relaxation keeps the starting symmetry unless such an order lowers it. All this is at 0 K, for perfectly ordered crystals, without zero-point energy, spin–orbit coupling, a Hubbard U or long-range dispersion forces. Here r²SCAN relaxes each crystal first and searches its magnetic orders. HSEsol then relaxes it again on a coarser k-mesh, and its energy is corrected to the usual mesh by the change that r²SCAN shows between the two. In HSE06, where we tested it, that leaves an error of about 2 meV per atom in an insulator, and up to 20 in a metal. Where both functionals give a crystal no moments and a gap of over 0.15 eV, and r²SCAN shows that the coarser mesh displaces its structure, that is corrected in the same way.", "caveats": ["HSEsol keeps HSE06's screening length, which HSE06's authors chose partly by its agreement with 13 solids' measured band gaps."]}, "notes": ["HSEsol began from r²SCAN's result, and ran on a coarser k-mesh. Its energy is corrected to the usual mesh by the change that r²SCAN shows between the two, which in a metal leaves it uncertain by 5 to 20 meV per atom."], "structure": {"origin_choice": 2, "cell": {"a": 3.107, "c": 16.794}, "sites": [["W", "8e", 0, 0.25, 0.0718], ["B", "8e", 0, 0.25, 0.2186]], "relaxed_in": "HSEsol", "starting_structure": "a measured one from the Crystallography Open Database", "before_relaxation": {"space_group": "I4_1/amd", "origin_choice": 2, "cell": {"a": 3.115, "c": 16.93}, "sites": [["W", "8e", 0, 0.25, 0.072], ["B", "8e", 0, 0.25, 0.227]]}}, "values": {"volume_Å3_per_atom": 10.13, "density_g_per_cm3": 15.95, "formation_energy_eV_per_atom": -0.424, "band_gap_eV": 0.0, "magnetic_order": "none"}, "measured": ["Measured at an unlisted temperature: a = 3.115 Å and c = 16.930 Å (Wyckoff, Crystal Structures, volume 1, 1963; COD 9008954). The relaxed volume is 1.3% smaller. In the measured cell, the relaxed fractional coordinates put every atom within 0.15 Å of its measured place. One B atom's 2 nearest B in the measured crystal lie at a mean of 1.74 Å, and in the relaxed one the same atoms lie at a mean of 1.88 Å. Either the calculation or the measurement may be at fault, since published coordinates are often much less sure than the cell."], "notes_on_the_results": {"notes": ["Relaxed WB: space group I4_1/amd, 8 atoms in the primitive cell, 10.13 Å³ per atom, 15.95 g/cm³", "Neighbours: W has 7 B (4 at 2.30, 2 at 2.33 and 1 at 2.47 Å) and 10 W (4 at 2.83, 2 at 2.87 and 4 at 3.11 Å). B has 2 B at 1.88 Å (112° apart) and 7 W (4 at 2.30, 2 at 2.33 and 1 at 2.47 Å).", "Formation energy: −0.424 eV per atom, from bcc W (space group Im-3m) and α-rhombohedral B (space group R-3m).", "Magnetism: no moments. No lower state with moments came from a search in r²SCAN, or from a start with high spins in HSEsol.", "r²SCAN had relaxed the crystal to 10.34 Å³ per atom.", "Band gap (HSEsol): none, so it is a metal."]}, "run_times": {"this_calculation": ["r²SCAN single point, 7 runs (8 atoms): from 4 s (144 k-points) to 9 s (1,024 k-points) on 4 vCPUs (AMD EPYC), summing to 46 s.", "r²SCAN relaxation (8 atoms, 576 k-points, 6 steps): 10 s on 4 vCPUs (AMD EPYC).", "HSEsol single point, 3 runs (8 atoms, 144 k-points): from 13 min to 28 min (spin-polarised) on 16 vCPUs (Intel Xeon), summing to 66 min.", "HSEsol relaxation (8 atoms, 144 k-points, 6 steps): 46 min on 16 vCPUs (AMD EPYC).", "Together these used 30 vCPU-hours."]}}